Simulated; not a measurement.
{"formula": "Li4GeO4", "space_group": "Cmcm", "property": "point defect", "of": {"defect": "Fe on Li's site", "site": ["Li", "8g", 0.1474, 0.2721, 0.25]}, "method": {"name": "HSE06 supercell at one k-point, with the atoms held where r²SCAN left them after a search in PBEsol, and corrected for its size", "program": "VASP 6.6.1, with our DFT code for the band gap and the permittivities, and pydefect 0.10.1 for the correction", "known_error": "Twelve levels of V to Ni in five semiconductors, none an oxide or halide, lay 0.2 eV too near the valence band on average and up to 0.75."}, "notes": ["VASP then ran HSE06 on five of the defect's structures and on the perfect cell, with the atoms held. Those are the states that were stable in r²SCAN or might become so, with any other spin that lay lowest in PBEsol but that neither of the two could hold, and the hybrid hasn't tested any other charge. The valence-band top is the perfect cell's highest level, moved by r²SCAN's step from its k-point to the true top, and the gap of 6.2 eV is HSE06's by our DFT code.", "Only the nearest neighbours are listed, so longer bonds may be left out.", "The remaining notes are on the crystal's structure and ground state.", "The gap in r²SCAN is typically 20 to 30% too narrow, by our tests."], "caution": "Some of these results are doubtful; see the notes after them.", "values": {"host_band_gap_eV": 6.19, "stable_charges": [2, 1, 0, -1], "transition_levels": [{"charges": "+2/+1", "above_valence_band_eV": 1.55, "below_conduction_band_eV": 4.64}, {"charges": "+1/0", "above_valence_band_eV": 4.87, "below_conduction_band_eV": 1.32}, {"charges": "0/-1", "above_valence_band_eV": 5.76, "below_conduction_band_eV": 0.44}]}, "structure": {"cell": {"a": 7.754, "b": 7.307, "c": 6.038}, "sites": [["Li", "8e", 0.1612, 0, 0], ["Li", "8g", 0.1474, 0.2721, 0.25], ["Ge", "4c", 0, 0.6601, 0.25], ["O", "8f", 0, 0.2042, 0.5067], ["O", "8g", 0.1951, 0.5366, 0.25]], "relaxed_in": "r²SCAN", "starting_structure": "a measured one from the Crystallography Open Database"}, "ground_state": {"method": "r²SCAN", "program": "our DFT code", "energy_above_hull_meV_per_atom": 0, "magnetic_order": "none"}, "notes_on_the_results": {"notes": ["Charges from +3 to −3 were calculated, in a supercell of 72 atoms whose images lie 9.5 Å apart. There, at one mean-value k-point, away from Γ, VASP relaxed 44 defect structures with PBEsol, and then, with r²SCAN, the best at each charge that the defect held. A relaxation stops, often at its first step in the second functional, once it is predicted to gain under 4 meV more in the first or 8 meV in the second, and that gain is counted. One that runs out of steps may have up to 50 meV left. The size correction (after Kumagai and Oba) uses a static permittivity of 6.5 to 7.4 by axis. Of two sites it is on the one that is lowest at a charge of +1, by 0.39 eV in PBEsol. Its other charges were started only there, and on another site its levels may differ.", "As the Fermi level rises through the gap, the defect's charge goes from +2 to +1, then 0, then −1. (+2/+1) lies 1.55 eV above the valence-band top and 4.64 eV below the conduction-band bottom. (+1/0) lies 4.87 eV above the valence-band top and 1.32 eV below the conduction-band bottom. (0/−1) lies 5.76 eV above the valence-band top and 0.44 eV below the conduction-band bottom.", "Counting from the valence-band top, the study from r²SCAN's energies, in the same gap, has (+2/+1) at 1.91 eV; (+1/0) at 4.48 eV; (0/−1) at 5.62 eV; (−1/−2) at 5.94 eV.", "At a charge of +1, with four unpaired electrons and 94% of the atoms' spin on one Fe, it has 4 O at 1.93 to 2.04 Å and 1 Li at 2.45 Å, where Li had 4 O at 1.97 to 2.11 Å and 1 Li at 2.29 Å. At a charge of 0, with three unpaired electrons and 91% of the atoms' spin on one Fe, it has 3 O at 1.82 to 2.08 Å and 1 Li at 2.39 Å, where Li had 4 O at 1.97 to 2.11 Å and 1 Li at 2.29 Å (of which 1 O is now 2.72 Å away), and lies 0.6 Å off the site. At a charge of +2, with five unpaired electrons and 85% of the atoms' spin on one Fe, it has 4 O at 1.88 to 1.94 Å, where Li had 4 O at 1.97 to 2.11 Å and 1 Li at 2.29 Å (of which 1 Li is now 2.51 Å away). At a charge of −1, with two unpaired electrons and 85% of the atoms' spin on one Fe, it has 3 O at 1.91 to 2.13 Å, 1 Ge at 2.29 Å and 1 Li at 2.30 Å, where Li had 4 O at 1.97 to 2.11 Å and 1 Li at 2.29 Å (of which 1 O is now 2.72 Å away), and lies 0.5 Å off the site.", "At a charge of −3 at least one starting structure didn't settle, or rearranged the whole cell, and is left out. Where Fe has a partly filled d or f shell, its levels are less sure, since its structures and spins come from semilocal functionals, and a hybrid too can misplace such a shell.", "In r²SCAN another spin lay about as low at a charge of −1. The hybrid may not have been run with that spin, so such a charge may be more stable than it seems here.", "HSE06 often makes so wide a gap too narrow, by a few tenths of an eV or, in the widest, by over 2 eV, so levels may lie further from one edge or both than is given, and one just inside the true gap may be missed.", "The remaining notes are on the crystal's structure and ground state.", "Learned potentials relaxed some other structures of this formula and put them higher, and DFT didn't calculate them, so one may still be lower."]}, "run_times": {"this_property": ["Our DFT code, r²SCAN single point (18 atoms, 60 k-points): 8 s on 4 vCPUs (Intel Xeon 6975P-C).", "Our DFT code, HSE06 single point (18 atoms, 32 k-points): 9 s on 16 vCPUs (AMD EPYC 9R45).", "Our DFT code, r²SCAN single point with band energies (18 atoms, 108 k-points, bands at 4 k-points): 9 s on 4 vCPUs (Intel Xeon 6975P-C).", "Our DFT code, r²SCAN DFPT Γ-point phonons, permittivity and Born charges with their ground state (18 atoms, 60 k-points, further k-points of its own for the field's response): 24 s on 16 vCPUs (AMD EPYC).", "pydefect, finite-size charge corrections, 49 runs: 1 to 4 s each on 4 vCPUs, summing to 2.0 min.", "Its runs, timed or not, include those on the perfect crystal, and the semilocal search for the defect's structures."]}}